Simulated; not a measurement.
{"series": "WSiGeN₄ (N–Ge–N–W–N–Si–N from the bottom) on one layer, antiparallel, on a common lattice", "what_changes": "the lower layer", "about": "These values are gathered from the members' own records, and the series may have further members that aren't given here. A pair of members is compared in the methods that have both. The methods disagree on it if two put it in opposite orders, each by more than any stated margin, and it's otherwise too close to tell if one is within that margin. Signs are counted likewise. A percentage is null where the mean size is within the margin. Agreement between methods doesn't show that they're right.", "quantities": [{"quantity": "the size of the change in the potential's step between the two hollow stackings, in mV", "methods_and_checks": ["Plane-wave PAW DFT in VASP, for free-standing layers with static nuclei, each in its method's own structure. Any values in HSE06 or the RPA are instead single points on the r²SCAN+rVV10 structures. Each layer's type of structure is assumed, and it may never have been made in that form. r²SCAN+rVV10's steps are 10% off measured ones in bilayers and 20% in thicker stacks, for BN and dichalcogenides. It puts MoS₂'s above those of WS₂, MoSe₂ and WSe₂, where the one study of all four puts it lowest. Barriers, binding energies and gaps weren't checked against measurements, and the one wall's width that was is 51% too large. "], "members": [{"member": "MoSi₂N₄", "r²SCAN+rVV10": 82.1, "LDA": 100.5, "HSE06-D3(BJ)": 81.7}, {"member": "WSi₂N₄", "r²SCAN+rVV10": 84.4, "LDA": 101.4, "HSE06-D3(BJ)": 83.7}], "agreement": {"margin": 1.0, "all methods": {"on_each_member's_sign": {"agree": 2, "disagree": 0}, "on_each_pair's_order": {"agree": 0, "disagree": 0, "too_close_to_tell": 1}}, "LDA against r²SCAN+rVV10": {"on_each_member's_sign": {"agree": 2, "disagree": 0}, "on_each_pair's_order": {"agree": 0, "disagree": 0, "too_close_to_tell": 1}, "mean_difference": 17.7, "mean_absolute_difference_as_percent_of_the_mean_size": 21.3, "mean_absolute_difference_in_changes_between_members_as_percent_of_their_mean_size": 60.9}, "HSE06-D3(BJ) against r²SCAN+rVV10": {"on_each_member's_sign": {"agree": 2, "disagree": 0}, "on_each_pair's_order": {"agree": 1, "disagree": 0}, "mean_difference": -0.55, "mean_absolute_difference_as_percent_of_the_mean_size": 0.7, "mean_absolute_difference_in_changes_between_members_as_percent_of_their_mean_size": 13.0}}}, {"quantity": "the barrier to sliding out of the lower hollow, in meV per cell"}, {"quantity": "the binding energy, in meV/Å²"}, {"quantity": "the spacing in the lower hollow, in Å", "methods_and_checks": ["Plane-wave PAW DFT in VASP, for free-standing layers with static nuclei, each in its method's own structure. Any values in HSE06 or the RPA are instead single points on the r²SCAN+rVV10 structures. Each layer's type of structure is assumed, and it may never have been made in that form. r²SCAN+rVV10's steps are 10% off measured ones in bilayers and 20% in thicker stacks, for BN and dichalcogenides. It puts MoS₂'s above those of WS₂, MoSe₂ and WSe₂, where the one study of all four puts it lowest. Barriers, binding energies and gaps weren't checked against measurements, and the one wall's width that was is 51% too large. "], "members": [{"member": "MoSi₂N₄", "r²SCAN+rVV10": 2.843, "LDA": 2.802}, {"member": "WSiGeN₄ (N–Si–N–W–N–Ge–N from the bottom)", "r²SCAN+rVV10": 2.779, "LDA": 2.762}, {"member": "WSi₂N₄", "r²SCAN+rVV10": 2.84, "LDA": 2.801}], "agreement": {"margin": 0.005, "all methods": {"on_each_member's_sign": {"agree": 3, "disagree": 0}, "on_each_pair's_order": {"agree": 2, "disagree": 0, "too_close_to_tell": 1}}, "LDA against r²SCAN+rVV10": {"on_each_member's_sign": {"agree": 3, "disagree": 0}, "on_each_pair's_order": {"agree": 2, "disagree": 0, "too_close_to_tell": 1}, "mean_difference": -0.0323, "mean_absolute_difference_as_percent_of_the_mean_size": 1.1, "mean_absolute_difference_in_changes_between_members_as_percent_of_their_mean_size": 37.5}}}, {"quantity": "the gap in the hollow that is lower in r²SCAN+rVV10, in eV", "methods_and_checks": ["Plane-wave PAW DFT in VASP, for free-standing layers with static nuclei, each in its method's own structure. Any values in HSE06 or the RPA are instead single points on the r²SCAN+rVV10 structures. Each layer's type of structure is assumed, and it may never have been made in that form. r²SCAN+rVV10's steps are 10% off measured ones in bilayers and 20% in thicker stacks, for BN and dichalcogenides. It puts MoS₂'s above those of WS₂, MoSe₂ and WSe₂, where the one study of all four puts it lowest. Barriers, binding energies and gaps weren't checked against measurements, and the one wall's width that was is 51% too large. "], "members": [{"member": "MoSi₂N₄", "r²SCAN+rVV10": 1.654, "LDA": 1.426, "HSE06": 2.141}, {"member": "WSiGeN₄ (N–Si–N–W–N–Ge–N from the bottom)", "r²SCAN+rVV10": 1.676, "LDA": 1.507, "HSE06": 2.099}, {"member": "WSi₂N₄", "r²SCAN+rVV10": 1.404, "LDA": 1.214, "HSE06": 1.847}], "agreement": {"margin": 0.02, "all methods": {"on_each_member's_sign": {"agree": 3, "disagree": 0}, "on_each_pair's_order": {"agree": 2, "disagree": 1}}, "LDA against r²SCAN+rVV10": {"on_each_member's_sign": {"agree": 3, "disagree": 0}, "on_each_pair's_order": {"agree": 3, "disagree": 0}, "mean_difference": -0.196, "mean_absolute_difference_as_percent_of_the_mean_size": 12.4, "mean_absolute_difference_in_changes_between_members_as_percent_of_their_mean_size": 21.7}, "HSE06 against r²SCAN+rVV10": {"on_each_member's_sign": {"agree": 3, "disagree": 0}, "on_each_pair's_order": {"agree": 2, "disagree": 1}, "mean_difference": 0.451, "mean_absolute_difference_as_percent_of_the_mean_size": 28.6, "mean_absolute_difference_in_changes_between_members_as_percent_of_their_mean_size": 23.5}}}]}